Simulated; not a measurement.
{"material": "amorphous SiO₂/largely crystalline HfO₂ with an oxide layer of 75% B and 25% Ag", "family": "dipole layers between amorphous silica and largely crystalline hafnia", "design": {"dopant": "Ag", "codopant": "B", "share": 75}, "added_cations_1e14_per_cm2": {"Ag": 1.81, "B": 5.44}, "method": "Learned potentials made this structure. NEP89 quenched the two films, and PET-MAD relaxed them, and then, with every mass set to 25 u, melted the middle of the stack at 5000 K, held it at 3200 K for 4.5 ps, cooled it to 1400 K in 9 ps and then to 100 K, and relaxed it. r²SCAN at 500 eV (PAW, Γ point, dipole correction) then relaxed it for up to 12 steps, towards 0.12 eV/Å. Atoms tagged 0 stayed where the potentials put them, and those tagged 2 moved as one body. The undoped stacks' and crystalline oxides' values were calculated beforehand in the DFT code, with the same PAW files. A threshold shift is the vacuum step of a blank, which is the same stack with a layer of HfO₂, less this stack's.", "check_against_measurements": "This method missed its check: for six elements, differences between mean shifts were 0.32 V off, where 0.25 was allowed and predicting no change gives 0.44. That supports a large change's direction, and not its size. The other quantities are unchecked. No measured shift was compared for Ag. No measured shift was compared for B.", "limits": "There is no silicon channel, gate metal or fixed charge, and the layer was put at the interface by hand. The potentials have no explicit long-range electrostatics. PET-MAD's energies favour large dipoles more than r²SCAN's do, so it probably exaggerates differences between layers. The slab's free faces can set its gap. The melt's height is fixed by an assumed volume for each oxide, which the added thickness mostly repeats.", "note": "This is one small glass. Its step scatters from glass to glass by 0.6 to 1.2 V, depending on the layer, so only the mean of many is a prediction. A state's shares are as the DFT code divides it among the atoms, and another division would give other shares.", "zero_of_the_shifts": "The blank only adds HfO₂ to HfO₂, which should shift nothing, yet its vacuum step lies 0.26 ± 0.05 V from that of the stack with no layer, for an unknown cause. So the zero of these shifts is unsure by about that much, and those from the blank were mostly more negative than the measured ones.", "threshold_shift_of_all_cells_V": {"mean": -0.613, "standard_error": 0.095, "cells": 127, "mean_from_the_stack_with_no_layer": -0.352}, "r2SCAN": {"vacuum_step_hafnia_less_silica_eV": -2.58, "slab_gap_eV": 2.801, "highest_filled_state_shares": {"O": 0.94, "Si": 0.05, "Hf": 0.0, "B": 0.0, "Ag": 0.01}, "lowest_empty_state_shares": {"O": 0.37, "Si": 0.0, "Hf": 0.57, "B": 0.01, "Ag": 0.05}, "threshold_shift_V": 0.987, "largest_force_left_eV_per_angstrom": 0.098, "dopants": {"Ag": {"effective_coordination_number": 2.5, "oxygen_bond_angstrom": 2.274, "share_of_its_oxygens_on_Si": 0.4, "share_of_its_oxygens_on_Hf": 0.6}, "B": {"effective_coordination_number": 3.11, "oxygen_bond_angstrom": 1.391, "share_of_its_oxygens_on_Si": 0.35, "share_of_its_oxygens_on_Hf": 0.53}}, "Si_O_Si_bridges": 44, "oxygens_on_one_Si": 9, "O_O_bonds": 0}, "structure_from_the_learned_potentials": {"cell_angstrom": [10.5, 10.5, 29.0], "elements": "O O O Si O O Si O O Si Si Si O O Si Si O Si O Si O Si Si Si O O Si O Si O O O Si Si O O Si O O Si O O Si O O O O O O O O O O Si O Si Si O O Si O O O O O O O O Si O O O O O O O Hf Hf Hf Hf Hf Hf O Hf O Hf O O O O Hf O Hf O O O Hf O O Hf O O O O O O Hf Hf O O O O Hf Hf O O O O O O O O O O Hf O O O O O Hf Hf Hf Hf O Hf O Hf O O O O O Hf O O O B Ag O Ag B O B O O O O B O B B", "tags": "100100001000001110111101111100100010100001000010111100110001100001110101211222212111111212221122221122111111212121212111212221212211222212121221111111111111111111", "positions_angstrom": [[0.871, 10.251, 13.164], [1.394, 6.51, 7.668], [8.62, 4.161, 5.411], [0.652, 6.608, 11.235], [8.257, 10.079, 8.951], [5.277, 7.773, 5.883], [3.845, 8.242, 6.451], [9.301, 0.424, 6.849], [4.926, 8.382, 10.404], [4.896, 7.31, 9.161], [1.675, 0.043, 9.037], [8.517, 4.153, 8.539], [9.757, 8.275, 7.582], [2.667, 0.768, 8.0], [8.322, 10.216, 10.568], [7.224, 2.511, 11.214], [5.958, 2.517, 12.194], [6.628, 7.547, 6.737], [4.26, 5.902, 9.714], [4.019, 2.38, 14.847], [4.151, 1.89, 10.147], [5.844, 7.891, 14.383], [4.367, 3.67, 6.454], [5.502, 9.403, 11.575], [9.756, 9.678, 11.08], [9.836, 5.838, 11.898], [8.411, 5.176, 11.407], [1.039, 8.021, 11.941], [2.022, 5.938, 6.286], [6.277, 7.185, 8.304], [7.097, 9.412, 11.22], [3.202, 4.806, 6.319], [3.911, 0.792, 6.989], [8.727, 9.536, 7.5], [6.566, 2.738, 9.718], [3.847, 7.892, 8.055], [0.761, 9.62, 11.678], [3.892, 2.138, 6.031], [4.679, 3.568, 8.043], [0.535, 7.675, 8.389], [0.061, 2.708, 6.58], [8.261, 3.622, 11.832], [7.195, 4.681, 6.081], [7.486, 8.92, 6.669], [1.434, 8.998, 8.633], [0.747, 5.16, 5.569], [8.192, 3.922, 15.066], [3.81, 9.864, 6.208], [0.107, 6.985, 9.77], [8.167, 1.215, 11.128], [4.764, 0.296, 11.821], [3.649, 2.076, 13.319], [7.202, 4.192, 7.619], [10.064, 4.243, 6.231], [7.018, 5.916, 11.847], [3.631, 5.26, 11.092], [5.148, 2.332, 8.972], [7.341, 6.294, 6.02], [0.371, 0.977, 8.835], [4.409, 2.059, 11.802], [1.803, 10.394, 10.672], [2.702, 7.331, 5.696], [9.688, 4.899, 7.682], [8.979, 2.593, 8.656], [5.714, 4.137, 5.603], [2.046, 5.746, 11.274], [3.723, 3.739, 11.505], [8.371, 5.109, 9.804], [9.943, 1.676, 7.704], [4.587, 6.01, 12.22], [5.21, 1.019, 7.985], [3.784, 4.001, 15.382], [9.983, 0.7, 23.589], [5.598, 2.148, 15.167], [9.958, 7.189, 19.051], [1.234, 3.093, 21.573], [2.986, 4.51, 22.054], [1.234, 1.847, 23.161], [8.24, 7.092, 23.164], [0.819, 9.407, 14.91], [6.486, 4.511, 22.054], [8.264, 2.937, 19.492], [3.036, 9.255, 19.93], [8.453, 8.3, 19.481], [4.6, 8.101, 15.411], [1.17, 8.202, 19.458], [6.833, 7.229, 18.92], [8.245, 8.341, 21.582], [3.068, 1.632, 15.904], [1.235, 5.62, 21.774], [9.986, 9.756, 22.067], [1.237, 8.342, 21.581], [10.094, 0.289, 17.934], [10.04, 9.615, 19.964], [9.99, 8.388, 23.543], [2.985, 8.39, 23.537], [8.235, 1.845, 23.159], [2.983, 3.143, 23.529], [6.36, 4.306, 19.936], [6.853, 3.07, 16.332], [9.984, 3.141, 23.534], [4.734, 0.372, 21.77], [9.841, 1.697, 19.392], [10.362, 0.378, 15.917], [6.42, 9.487, 19.97], [2.95, 5.042, 17.378], [4.721, 8.214, 19.436], [6.394, 5.471, 18.257], [4.737, 5.624, 21.766], [10.041, 4.13, 19.931], [6.483, 3.141, 23.525], [9.685, 8.335, 14.957], [2.983, 9.758, 22.063], [2.956, 0.544, 17.538], [2.99, 5.947, 23.582], [1.222, 1.736, 17.809], [8.237, 0.368, 21.775], [8.647, 6.276, 15.029], [6.528, 1.729, 19.714], [2.956, 1.771, 19.595], [2.985, 0.702, 23.585], [8.288, 9.674, 17.996], [1.233, 0.37, 21.776], [4.732, 3.098, 21.571], [6.485, 9.759, 22.062], [4.817, 1.405, 17.911], [6.487, 5.948, 23.581], [6.735, 5.335, 16.192], [8.241, 3.093, 21.573], [8.238, 5.621, 21.77], [6.442, 0.205, 18.317], [4.684, 2.769, 19.462], [4.734, 1.848, 23.155], [4.738, 7.094, 23.16], [9.986, 5.946, 23.586], [9.987, 4.508, 22.059], [2.276, 7.822, 14.716], [1.237, 7.093, 23.165], [5.028, 3.888, 17.49], [6.488, 8.39, 23.534], [4.529, 6.202, 18.806], [4.736, 8.346, 21.578], [6.483, 0.701, 23.583], [1.152, 2.882, 19.472], [5.467, 8.665, 13.036], [6.04, 6.332, 13.953], [3.016, 4.381, 19.707], [7.867, 5.246, 15.386], [9.641, 2.239, 15.103], [2.306, 6.674, 19.058], [2.997, 5.804, 14.1], [3.278, 8.495, 15.358], [2.784, 9.642, 15.938], [8.526, 7.656, 15.016], [1.21, 9.589, 17.95], [7.287, 8.291, 15.048], [4.848, 9.426, 17.9], [7.742, 1.611, 17.372], [5.895, 6.047, 12.619], [7.916, 4.118, 17.954], [3.872, 4.322, 16.726], [3.161, 5.594, 18.752]]}, "structure_after_r2SCAN": {"cell_angstrom": [10.5, 10.5, 29.0], "elements": "O O O Si O O Si O O Si Si Si O O Si Si O Si O Si O Si Si Si O O Si O Si O O O Si Si O O Si O O Si O O Si O O O O O O O O O O Si O Si Si O O Si O O O O O O O O Si O O O O O O O Hf Hf Hf Hf Hf Hf O Hf O Hf O O O O Hf O Hf O O O Hf O O Hf O O O O O O Hf Hf O O O O Hf Hf O O O O O O O O O O Hf O O O O O Hf Hf Hf Hf O Hf O Hf O O O O O Hf O O O B Ag O Ag B O B O O O O B O B B", "tags": "100100001000001110111101111100100010100001000010111100110001100001110101211222212111111212221122221122111111212121212111212221212211222212121221111111111111111111", "positions_angstrom": [[0.897, 10.258, 13.154], [1.394, 6.51, 7.668], [8.62, 4.161, 5.411], [0.659, 6.605, 11.239], [8.257, 10.079, 8.951], [5.277, 7.773, 5.883], [3.845, 8.242, 6.451], [9.301, 0.424, 6.849], [4.938, 8.374, 10.407], [4.896, 7.31, 9.161], [1.675, 0.043, 9.037], [8.517, 4.153, 8.539], [9.757, 8.275, 7.582], [2.667, 0.768, 8.0], [8.329, 10.201, 10.563], [7.234, 2.505, 11.203], [5.973, 2.532, 12.191], [6.628, 7.547, 6.737], [4.264, 5.9, 9.718], [4.119, 2.308, 14.82], [4.145, 1.901, 10.148], [5.89, 7.838, 14.352], [4.367, 3.67, 6.454], [5.534, 9.384, 11.569], [9.77, 9.682, 11.077], [9.846, 5.829, 11.897], [8.425, 5.166, 11.397], [1.029, 8.019, 11.965], [2.022, 5.938, 6.286], [6.277, 7.185, 8.304], [7.131, 9.369, 11.232], [3.202, 4.806, 6.319], [3.911, 0.792, 6.989], [8.727, 9.536, 7.5], [6.566, 2.733, 9.717], [3.847, 7.892, 8.055], [0.771, 9.617, 11.666], [3.892, 2.138, 6.031], [4.679, 3.568, 8.043], [0.535, 7.675, 8.389], [0.061, 2.708, 6.58], [8.276, 3.613, 11.818], [7.195, 4.681, 6.081], [7.486, 8.92, 6.669], [1.434, 8.998, 8.633], [0.747, 5.16, 5.569], [8.288, 3.865, 15.036], [3.81, 9.864, 6.208], [0.118, 6.994, 9.779], [8.157, 1.197, 11.131], [4.824, 0.293, 11.788], [3.687, 2.023, 13.309], [7.202, 4.192, 7.619], [10.064, 4.243, 6.231], [7.027, 5.906, 11.809], [3.638, 5.257, 11.095], [5.148, 2.332, 8.972], [7.341, 6.294, 6.02], [0.371, 0.977, 8.835], [4.434, 2.057, 11.788], [1.818, 10.386, 10.671], [2.702, 7.331, 5.696], [9.688, 4.899, 7.682], [8.979, 2.593, 8.656], [5.714, 4.137, 5.603], [2.055, 5.751, 11.284], [3.729, 3.74, 11.53], [8.382, 5.11, 9.8], [9.943, 1.676, 7.704], [4.606, 6.002, 12.218], [5.21, 1.019, 7.985], [3.89, 3.922, 15.352], [10.086, 0.554, 23.557], [5.698, 2.073, 15.137], [10.025, 7.073, 19.017], [1.336, 2.947, 21.541], [3.089, 4.364, 22.022], [1.336, 1.702, 23.129], [8.342, 6.946, 23.132], [0.882, 9.318, 14.842], [6.588, 4.366, 22.022], [8.369, 2.821, 19.443], [3.133, 9.114, 19.898], [8.542, 8.198, 19.444], [4.656, 7.998, 15.401], [1.257, 8.059, 19.416], [6.909, 7.114, 18.923], [8.348, 8.196, 21.55], [3.187, 1.57, 15.901], [1.338, 5.475, 21.742], [10.089, 9.611, 22.035], [1.34, 8.196, 21.549], [10.215, 0.158, 17.894], [10.144, 9.485, 19.939], [10.092, 8.243, 23.512], [3.088, 8.245, 23.505], [8.338, 1.7, 23.127], [3.086, 2.997, 23.497], [6.455, 4.188, 19.903], [6.965, 2.996, 16.292], [10.087, 2.996, 23.502], [4.837, 0.226, 21.738], [9.941, 1.577, 19.342], [10.47, 0.286, 15.9], [6.514, 9.386, 19.933], [3.025, 4.894, 17.361], [4.833, 8.112, 19.396], [6.469, 5.366, 18.233], [4.84, 5.479, 21.734], [10.141, 3.995, 19.906], [6.585, 2.996, 23.493], [9.728, 8.295, 14.902], [3.086, 9.613, 22.031], [3.074, 0.418, 17.478], [3.093, 5.802, 23.55], [1.346, 1.58, 17.798], [8.34, 0.223, 21.743], [8.708, 6.227, 14.982], [6.638, 1.609, 19.694], [3.055, 1.669, 19.608], [3.087, 0.556, 23.553], [8.388, 9.577, 17.971], [1.335, 0.224, 21.744], [4.835, 2.953, 21.539], [6.587, 9.614, 22.031], [4.91, 1.299, 17.898], [6.589, 5.803, 23.55], [6.827, 5.264, 16.177], [8.343, 2.947, 21.541], [8.34, 5.476, 21.738], [6.55, 0.114, 18.279], [4.786, 2.648, 19.439], [4.836, 1.702, 23.123], [4.841, 6.949, 23.129], [10.088, 5.801, 23.555], [10.089, 4.362, 22.027], [2.327, 7.733, 14.707], [1.339, 6.948, 23.133], [5.126, 3.786, 17.452], [6.59, 8.245, 23.502], [4.597, 6.106, 18.764], [4.839, 8.201, 21.546], [6.585, 0.556, 23.551], [1.257, 2.745, 19.44], [5.481, 8.641, 13.035], [6.09, 6.278, 13.932], [3.139, 4.262, 19.685], [7.944, 5.186, 15.35], [9.747, 2.148, 15.052], [2.347, 6.508, 19.024], [3.039, 5.7, 14.097], [3.342, 8.406, 15.328], [2.876, 9.576, 15.883], [8.573, 7.605, 14.963], [1.307, 9.424, 17.9], [7.337, 8.239, 15.004], [4.952, 9.323, 17.865], [7.834, 1.534, 17.346], [5.917, 6.017, 12.593], [8.007, 4.027, 17.929], [3.967, 4.208, 16.701], [3.24, 5.467, 18.722]]}, "run_times": ["melt and quench of 2 cells with the learned potential PET-MAD, 64 runs (162 atoms): 2,825 to 5,617 s each on 4 vCPUs (AMD EPYC, Intel Xeon).", "r²SCAN relaxation, 127 runs (162 atoms): 125 to 1,172 s each on 16 vCPUs (AMD EPYC, Intel Xeon).", "HSE06 single point, 4 runs (162 atoms): 470 to 717 s each on 16 vCPUs (AMD EPYC, Intel Xeon)."]}